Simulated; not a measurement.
{"formula": "NiGa2CrO6", "space_group": "C2/c", "property": "orbital make-up of the electronic states", "method": {"name": "r²SCAN+U (U = 2.4 eV on Ni and 1 eV on Cr), with Löwdin's projections of the states", "program": "our DFT code", "known_error": "In our tests on eleven compounds of Cr to Ni, VASP's U, which acts on other orbitals than our DFT code's, gave the d states 1 to 9 points more of the valence edge, in one made the lowest empty state another band's, and moved the d states' centre up by up to 0.4 eV and the anion's p down by up to 0.6 in the five where those were compared, while another choice of orbitals often changes a share by 10 to 60% of itself."}, "notes": ["Our DFT code projects the states on free atoms' orbitals, made orthogonal by Löwdin's method, and our own script averages over energy, so counts and shares are approximate.", "A shell's centre is the mean energy of the middle 80% of its filled states, over all its element's atoms, and its marks are the means around their 10% and 90% points. Its count includes its share of the bonds, so a formally empty shell has one too.", "What a shell has below the lowest energy that is counted, as in the 2s bands of N, O and F, is left out, so its count can be short.", "Energies are from the Fermi level, and states are counted down to −12 eV, or −17 for Ga 4s. A shell may have gaps between its marks, so its centre is a mean and needn't be a level. Weight in a distant band can pull a mark far out, and the centre too.", "The U lowers the filled states of the shell that it acts on and raises the empty ones, so these figures depend on its size.", "Densities of states are of both spins, and are converged to about 5%, except beside narrow peaks and in dips. Those at the Fermi level are averaged over about 0.1 eV, so beside a steep edge they take in its tail.", "The rest of the states lies in shells that aren't named, such as most elements' outer s, or in no orbital, as between the atoms. Most metals' empty p shells aren't projected on, so their neighbours' counts and shares take in part of that weight.", "The remaining notes are on the crystal's structure and ground state.", "r²SCAN+U can choose the wrong magnetic order, or give one to a crystal that really has none."], "caution": "The crystal's structure or ground state is in some doubt; see the notes after the results.", "values": {"filled_shells": {"Ni 3d": {"electrons_per_atom": 8.2, "centre_eV": -2.68, "lower_mark_eV": -5.4, "upper_mark_eV": -1.0}, "Ga 4s": {"electrons_per_atom": 0.5, "centre_eV": -6.54, "lower_mark_eV": -7.3, "upper_mark_eV": -3.6}, "Ga 4p": {"electrons_per_atom": 0.7, "centre_eV": -4.47, "lower_mark_eV": -6.2, "upper_mark_eV": -2.0}, "Cr 3d": {"electrons_per_atom": 3.9, "centre_eV": -3.19, "lower_mark_eV": -5.9, "upper_mark_eV": -0.7}, "O 2p": {"electrons_per_atom": 5.0, "centre_eV": -3.44, "lower_mark_eV": -6.1, "upper_mark_eV": -1.2}}, "states_at_the_fermi_level_per_eV_per_atom": 0.032, "mean_states_per_eV_per_atom_in_ranges_from_the_fermi_level": {"−1.5 to 0 eV": 0.52, "−0.3 to 0 eV": 0.14, "0 to 0.3 eV": 0.082, "0 to 1.5 eV": 0.067}, "shares_at_the_fermi_level_percent": {"Cr 3d": 44, "O 2p": 42, "Ni 3d": 8, "Ga 4p": 2, "the rest": 4}, "states_at_the_fermi_level_per_eV_per_atom_of_its_element": {"Ni 3d": 0.025, "Ga 4s": 0.0, "Ga 4p": 0.004, "Cr 3d": 0.14, "O 2p": 0.023}}, "structure": {"cell": {"a": 9.421, "b": 8.807, "c": 5.117, "beta": 98.77}, "sites": [["Ni", "4e", 0, 0.0847, 0.25], ["Ga", "8f", 0.1889, 0.4047, 0.301], ["Cr", "4e", 0, 0.7371, 0.25], ["O", "8f", 0.1058, 0.2519, 0.088], ["O", "8f", 0.1135, 0.0968, 0.6286], ["O", "8f", 0.1306, 0.4139, 0.6313]], "relaxed_in": "r²SCAN+U (U = 2.4 eV on Ni and 1 eV on Cr)", "starting_structure": "a calculated one from the Alexandria database"}, "ground_state": {"method": "r²SCAN+U", "program": "our DFT code", "energy_above_hull_meV_per_atom": 70, "magnetic_order": "ferromagnetic", "kind_of_order_is_decided_in_this_method": false}, "notes_on_the_results": {"notes": ["Within 1.5 eV of the Fermi level the density of states, per eV and atom and averaged over about 0.1 eV, is highest (0.86) at −1.45 eV. Within 1.5 eV of the Fermi level it is lowest (0.000) at the upper end of that range.", "The remaining notes are on the crystal's structure and ground state.", "The magnetic order is undecided, since the lowest states are too close to rank with confidence.", "The gap depends on the order: in r²SCAN+U and on the same k-points, another state, with opposed spins and no net moment, has a gap of 0.20 eV.", "The electrons with a U may settle in several states, and this is the lowest that a search found in this cell.", "The crystal comes out as a metal with its U, which suits insulators: a U favours moments, and an order of charges or orbitals that would open a gap can be missed."]}, "run_times": {"this_property": ["Our DFT code, r²SCAN+U single point with density of states (20 atoms, 252 k-points, 1,573-point k-mesh for the density of states, spin-polarised): 2.7 min on 16 vCPUs (AMD EPYC)."]}}